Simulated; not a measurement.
{"formula": "AgInO2", "space_group": "R-3m", "property": "relaxed structure and ground state", "method": {"name": "vdW-DF2", "program": "VASP 6.6.1", "in_general": "The crystal is relaxed with density functional theory in VASP, a plane-wave PAW code, using vdW-DF2, a nonlocal van der Waals functional, with spin. DFT starts from a learned potential's guess (PET-MAD or PET-OMat) where that lies near the starting structure, and from the starting structure too where the guess goes far. A few collinear magnetic orders are tried wherever a moment survives, and the relaxation keeps the starting symmetry unless such an order lowers it. All this is at 0 K, for perfectly ordered crystals, without zero-point energy, spin–orbit coupling or a Hubbard U. VASP gives the energies, forces and stresses, and our own optimiser moves the atoms and the cell, with the stress corrected for the finite cutoff."}, "values": {"volume_Å3_per_atom": 16.28, "density_g_per_cm3": 6.49, "formation_energy_eV_per_atom": -1.235, "band_gap_eV": 0.14, "least_direct_gap_eV": 0.73, "magnetic_order": "none"}, "structure": {"cell": {"a": 3.403, "c": 19.488}, "sites": [["Ag", "3a", 0, 0, 0], ["In", "3b", 0, 0, 0.5], ["O", "6c", 0, 0, 0.1104]], "relaxed_in": "vdW-DF2", "starting_structure": "a measured one from the Crystallography Open Database", "before_relaxation": {"space_group": "R-3m", "cell": {"a": 3.277, "c": 18.878}, "sites": [["Ag", "3a", 0, 0, 0], ["In", "3b", 0, 0, 0.5], ["O", "6c", 0, 0, 0.11]]}}, "measured": ["Measured at an unlisted temperature: a = 3.277 Å and c = 18.878 Å (Köhler and Jansen, Journal of Solid State Chemistry, 1987; COD 1509397). The relaxed volume is 11.3% larger. In the measured cell, the relaxed fractional coordinates put every atom within 0.01 Å of its measured place."], "notes_on_the_results": {"notes": ["Relaxed AgInO₂: space group R-3m, 4 atoms in the primitive cell, 16.28 Å³ per atom, 6.49 g/cm³", "Neighbours: Ag has 2 O at 2.15 Å (180° apart). In has 6 O at 2.25 Å [InO₆ octahedron, angles 82 to 98°]. O has 1 Ag at 2.15 Å and 3 In at 2.25 Å. The shortest Ag–Ag distance is 3.40 Å, In–In 3.40 Å and Ag–In 3.80 Å.", "Formation energy: −1.235 eV per atom, from fcc Ag (space group Fm-3m), tetragonal In (space group I4/mmm) and O₂ molecules.", "Magnetism: no moments. No lower state came from starting with parallel or opposed spins.", "Band gap (vdW-DF2): 0.14 eV, indirect, from a point near k = (0.21, 0.4, 1) to Γ. The least direct gap is 0.73 eV, at Γ. Here k is in the reciprocal axes of the conventional cell."]}, "run_times": {"this_calculation": ["VASP, vdW-DF2 single point, 6 runs: from 21 s (4 atoms, 200 k-points, light settings) to 77 s (8 atoms, 100 k-points, spin-polarised, light settings) on 16 vCPUs, summing to 3.5 min.", "The learned potential PET-OMat, finite-difference Hessian to precondition DFT's relaxation, 2 runs (4 atoms): 7 to 8 s each on 4 vCPUs (AMD EPYC).", "VASP, vdW-DF2 relaxation, 2 runs (4 atoms, 3 steps): 57 s (196 k-points) and 86 s (432 k-points) on 16 vCPUs (AMD EPYC).", "VASP, vdW-DF2 single point with band energies (4 atoms, 432 k-points, bands at 247 k-points): 68 s on 16 vCPUs (AMD EPYC).", "Together these used 1.9 vCPU-hours."]}}